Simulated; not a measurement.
{"material": "amorphous La₀.₇Al₀.₃O₁.₅ on 4H-SiC", "family": "amorphous insulators on GaN and silicon carbide", "design": {"channel": "4H-SiC", "host": "La", "guest": "Al", "share": 0.3, "nitrogen": 0}, "what": "one cell of amorphous La₀.₇Al₀.₃O₁.₅", "formula": "Al12La28O60", "method": "Quenched from the melt with the learned potential PET-MAD, which also gave the vibrations, and relaxed with its cell in r²SCAN (our DFT code). The gap with vibrations is from one snapshot, so its difference from the gap at rest is noisy. A gap is at Γ. It passes over one filled level for every 20 anions, and up to as many empty ones that are spread over fewer than ten atoms. The optical permittivity is from r²SCAN in VASP.", "check_against_measurements": {"summary": "Barriers for holes were compared with 18 photoemission values from three groups, mostly of simple oxides on GaN. A change of insulator within one group's values was 0.63 eV off, against 1.03 eV for predicting no change, but among the metal oxides alone it was hardly better than predicting no change. Barriers for electrons failed the same check (1.6 eV off, no better than no change), and oxynitrides, the interface's own dipole and the other properties are unchecked.", "properties": {"barrier for holes": {"bar": "missed, with an error in a change of 0.63 eV, where 0.5 was allowed and predicting no change gives 1.03", "least_change_taken_as_resolved": "0.65 eV"}}, "failed": {"barrier for electrons": "an error in a change of 1.63 eV, against a bar of 0.50 and 1.60 for predicting no change"}}, "known_limit": "Against 12 measured cases on GaN and SiC, ten of this method's conduction edges were within about 0.8 eV, as often high as low. MgO's was about 3 eV too low, and that of an oxide of Al and Ti 1.5 eV too high. So a change in the barrier for electrons between insulators was no better than predicting none.", "caveats": ["By our own rule, a cell is partly crystallised if its cations' strongest Bragg peak is over half a perfect crystal's. Glassy ones have 0.15 to 0.4 of it, and some lie between.", "The hybrid's gaps of these glasses can miss those of real films by about 2 eV either way. Silica's is 9.9 eV against a measured 8.9 (Afanas'ev and Stesmans, 2000), and MgO's barriers on GaN are 2.3 eV for holes and 0.1 for electrons, against a measured 1.2 and 2.8 (Supardan and colleagues, 2019)."], "quench_ps": 14.1, "partly_crystallised": false, "density_g_cm3": 5.522, "optical_permittivity_zz": 3.874, "gap_ev": {"r2scan": 3.986, "hse06": 5.039, "dielectric_dependent_pbe0": 5.852, "dielectric_dependent_pbe0_with_vibrations": 5.08}, "cations": {"Al": {"anions_around": 4.167, "median_bond_angstrom": 1.78}, "La": {"anions_around": 6.893, "median_bond_angstrom": 2.484}}, "largest_force_left_ev_angstrom": 0.252, "structure_from_learned_potential": {"lattice_angstrom": [[11.661, 0.0, 0.0], [0.0, 11.661, 0.0], [0.0, 0.0, 11.661]], "sites_fractional": [["Al", 0.0511, 0.6464, 0.8557], ["Al", 0.3815, 0.463, 0.3301], ["Al", 0.1886, 0.3273, 0.4268], ["La", 0.5775, 0.1958, 0.3736], ["La", 0.6087, 0.9352, 0.8421], ["O", 0.735, 0.2564, 0.4934], ["O", 0.2196, 0.9591, 0.5221], ["La", 0.5714, 0.8864, 0.3392], ["O", 0.9842, 0.3725, 0.2341], ["O", 0.1697, 0.8732, 0.2822], ["O", 0.5516, 0.7402, 0.7768], ["O", 0.0334, 0.6505, 0.0025], ["O", 0.5896, 0.6778, 0.0962], ["Al", 0.4312, 0.4199, 0.8617], ["O", 0.204, 0.1354, 0.2108], ["O", 0.0971, 0.4501, 0.4369], ["O", 0.6225, 0.9693, 0.6478], ["O", 0.551, 0.2049, 0.1673], ["La", 0.7964, 0.07, 0.5988], ["O", 0.9695, 0.9912, 0.5356], ["La", 0.357, 0.7327, 0.8089], ["O", 0.086, 0.6882, 0.4465], ["Al", 0.1737, 0.3294, 0.9065], ["O", 0.1173, 0.0029, 0.7609], ["La", 0.121, 0.1671, 0.6452], ["O", 0.2445, 0.7105, 0.6345], ["La", 0.2806, 0.047, 0.8868], ["La", 0.9042, 0.3445, 0.4087], ["O", 0.4071, 0.4098, 0.7133], ["O", 0.8663, 0.712, 0.5876], ["O", 0.4543, 0.0419, 0.3703], ["O", 0.3413, 0.7498, 0.0293], ["O", 0.9308, 0.1795, 0.7214], ["La", 0.648, 0.7609, 0.6042], ["O", 0.6918, 0.0182, 0.19], ["La", 0.651, 0.4204, 0.5601], ["La", 0.186, 0.5152, 0.6456], ["La", 0.359, 0.2662, 0.1379], ["O", 0.1406, 0.1863, 0.9382], ["O", 0.428, 0.5653, 0.8994], ["La", 0.0775, 0.0283, 0.3714], ["O", 0.7205, 0.0269, 0.4127], ["O", 0.9075, 0.8959, 0.0017], ["O", 0.5697, 0.3798, 0.9014], ["O", 0.4103, 0.9356, 0.7856], ["La", 0.9197, 0.3647, 0.8078], ["La", 0.9234, 0.5077, 0.1037], ["La", 0.7461, 0.8242, 0.107], ["O", 0.0013, 0.7817, 0.812], ["O", 0.8273, 0.6629, 0.1939], ["La", 0.0544, 0.8112, 0.1235], ["O", 0.194, 0.6013, 0.8415], ["O", 0.1239, 0.3538, 0.7662], ["Al", 0.4657, 0.7623, 0.1122], ["O", 0.4173, 0.7813, 0.2567], ["O", 0.7093, 0.5746, 0.6909], ["O", 0.9807, 0.5635, 0.75], ["O", 0.531, 0.9033, 0.0962], ["O", 0.6825, 0.735, 0.4018], ["La", 0.0349, 0.223, 0.1304], ["La", 0.4198, 0.0148, 0.5887], ["La", 0.6418, 0.5494, 0.2599], ["O", 0.8052, 0.465, 0.9348], ["O", 0.0878, 0.2176, 0.447], ["O", 0.2913, 0.5686, 0.3915], ["O", 0.319, 0.1635, 0.7105], ["Al", 0.8091, 0.0261, 0.288], ["La", 0.6976, 0.2871, 0.0219], ["La", 0.2908, 0.7745, 0.4343], ["La", 0.2513, 0.562, 0.051], ["O", 0.4723, 0.8288, 0.5115], ["O", 0.0979, 0.4046, 0.0129], ["O", 0.8891, 0.8948, 0.2691], ["O", 0.4913, 0.2267, 0.5566], ["O", 0.5194, 0.4401, 0.3925], ["O", 0.4071, 0.0882, 0.0473], ["O", 0.1683, 0.9429, 0.0318], ["O", 0.1133, 0.6046, 0.2154], ["O", 0.9109, 0.1363, 0.2821], ["La", 0.309, 0.9628, 0.1755], ["Al", 0.3776, 0.2842, 0.6367], ["Al", 0.1395, 0.5745, 0.3596], ["La", 0.0705, 0.8458, 0.6313], ["O", 0.8924, 0.2275, 0.9773], ["O", 0.8274, 0.9475, 0.7791], ["O", 0.7363, 0.4142, 0.1683], ["O", 0.2545, 0.331, 0.5616], ["O", 0.3009, 0.333, 0.3289], ["O", 0.7731, 0.5058, 0.4122], ["Al", 0.5638, 0.0618, 0.0939], ["Al", 0.8597, 0.5764, 0.6549], ["O", 0.3186, 0.3568, 0.9441], ["Al", 0.8714, 0.8317, 0.8661], ["La", 0.6383, 0.5867, 0.8948], ["La", 0.8813, 0.7066, 0.3863], ["La", 0.968, 0.0629, 0.8887], ["O", 0.6403, 0.0868, 0.9656], ["O", 0.7474, 0.7627, 0.9104], ["O", 0.3965, 0.4753, 0.1791], ["O", 0.8657, 0.4286, 0.6141]]}, "structure_after_r2scan": {"lattice_angstrom": [[10.977, -0.004, -0.179], [-0.004, 12.2, 0.114], [-0.179, 0.114, 11.62]], "sites_fractional": [["Al", 0.0359, 0.6132, 0.8664], ["Al", 0.3955, 0.4527, 0.3684], ["Al", 0.1964, 0.2731, 0.3935], ["La", 0.5644, 0.2108, 0.3866], ["La", 0.6127, 0.9192, 0.8256], ["O", 0.7317, 0.269, 0.5013], ["O", 0.2028, 0.9444, 0.5264], ["La", 0.5874, 0.8961, 0.3657], ["O", 0.8681, 0.3377, 0.201], ["O", 0.1505, 0.8721, 0.2973], ["O", 0.5483, 0.737, 0.7696], ["O", 0.0812, 0.6334, 0.0161], ["O", 0.5804, 0.7005, 0.1052], ["Al", 0.4526, 0.4163, 0.8497], ["O", 0.2018, 0.1687, 0.2757], ["O", 0.1167, 0.3861, 0.3179], ["O", 0.6201, 0.9446, 0.6163], ["O", 0.5647, 0.2881, 0.1968], ["La", 0.776, 0.0821, 0.5979], ["O", 0.9571, 0.0052, 0.5566], ["La", 0.3449, 0.7258, 0.8056], ["O", 0.0425, 0.5503, 0.4707], ["Al", 0.1849, 0.3215, 0.9193], ["O", 0.1025, 0.0123, 0.7862], ["La", 0.0977, 0.1702, 0.6503], ["O", 0.2195, 0.7116, 0.6253], ["La", 0.2861, 0.0462, 0.9033], ["La", 0.8982, 0.3699, 0.4106], ["O", 0.4031, 0.3979, 0.704], ["O", 0.861, 0.7122, 0.5747], ["O", 0.4497, 0.0425, 0.3888], ["O", 0.325, 0.7416, 0.0207], ["O", 0.902, 0.188, 0.7304], ["La", 0.6374, 0.7344, 0.5931], ["O", 0.6591, 0.014, 0.1819], ["La", 0.6283, 0.3961, 0.6125], ["La", 0.1816, 0.5114, 0.6421], ["La", 0.3661, 0.2894, 0.1488], ["O", 0.1499, 0.1868, 0.9666], ["O", 0.4447, 0.5526, 0.8972], ["La", 0.0446, 0.0194, 0.3808], ["O", 0.7222, 0.0683, 0.3977], ["O", 0.9246, 0.9019, 0.0075], ["O", 0.6126, 0.3867, 0.8557], ["O", 0.3902, 0.9242, 0.7795], ["La", 0.9058, 0.3757, 0.8016], ["La", 0.9341, 0.5243, 0.1201], ["La", 0.7509, 0.8303, 0.1118], ["O", 0.0046, 0.7565, 0.8312], ["O", 0.8906, 0.7066, 0.1657], ["La", 0.095, 0.7981, 0.1093], ["O", 0.1969, 0.5802, 0.8376], ["O", 0.1152, 0.3429, 0.7811], ["Al", 0.4549, 0.7912, 0.0952], ["O", 0.4265, 0.8376, 0.2361], ["O", 0.7129, 0.574, 0.6951], ["O", 0.9942, 0.5575, 0.7238], ["O", 0.5191, 0.9054, 0.0193], ["O", 0.6753, 0.7159, 0.3789], ["La", 0.0333, 0.2443, 0.1468], ["La", 0.3978, 0.0025, 0.5899], ["La", 0.6232, 0.5586, 0.2498], ["O", 0.8975, 0.5335, 0.9173], ["O", 0.0534, 0.2069, 0.4472], ["O", 0.288, 0.5377, 0.4338], ["O", 0.3083, 0.1552, 0.7147], ["Al", 0.7908, 0.0336, 0.2698], ["La", 0.7061, 0.306, 0.0516], ["La", 0.2702, 0.7566, 0.4322], ["La", 0.2754, 0.5546, 0.0456], ["O", 0.4517, 0.8112, 0.5008], ["O", 0.1374, 0.3956, 0.0419], ["O", 0.8389, 0.8969, 0.3027], ["O", 0.498, 0.2216, 0.5809], ["O", 0.5423, 0.4592, 0.434], ["O", 0.4263, 0.1096, 0.0841], ["O", 0.2042, 0.9584, 0.0592], ["O", 0.1323, 0.6233, 0.2492], ["O", 0.9197, 0.0967, 0.219], ["La", 0.3071, 0.0023, 0.2249], ["Al", 0.3637, 0.271, 0.6388], ["Al", 0.1435, 0.5242, 0.3583], ["La", 0.0549, 0.8654, 0.6637], ["O", 0.8911, 0.2596, 0.9697], ["O", 0.8421, 0.9407, 0.7798], ["O", 0.7102, 0.4938, 0.0801], ["O", 0.2355, 0.3044, 0.5471], ["O", 0.3553, 0.3126, 0.3562], ["O", 0.8262, 0.5311, 0.3181], ["Al", 0.5646, 0.0407, 0.0592], ["Al", 0.8644, 0.5786, 0.6367], ["O", 0.3473, 0.3457, 0.9395], ["Al", 0.8848, 0.8342, 0.8785], ["La", 0.6599, 0.5948, 0.904], ["La", 0.8962, 0.7002, 0.3727], ["La", 0.938, 0.0808, 0.9057], ["O", 0.657, 0.081, 0.9465], ["O", 0.7473, 0.7747, 0.915], ["O", 0.403, 0.4892, 0.2185], ["O", 0.8487, 0.4397, 0.593]]}, "run_times": ["r²SCAN and HSE06 on the channel's crystal in our DFT code (8 atoms): 8 s on 16 vCPUs (Intel Xeon).", "melt, quench and vibrations of the glass with PET-MAD, 6 runs (100 atoms): 1,392 to 1,941 s each on 4 vCPUs (AMD EPYC).", "r²SCAN relaxation of the glass in our DFT code, 6 runs (100 atoms): 110 to 1,092 s each on 16 vCPUs (AMD EPYC, Intel Xeon).", "levels of the glass in our DFT code, once with HSE06 and twice with dielectric-dependent PBE0, 6 runs (100 atoms): 223 to 820 s each on 16 vCPUs (AMD EPYC, Intel Xeon).", "melt and quench of the insulator on the channel with PET-MAD, 10 runs (270 atoms): 967 to 1,431 s each on 16 vCPUs (AMD EPYC).", "r²SCAN relaxation of the stack in our DFT code, 10 runs (366 atoms): 293 to 808 s each on 16 vCPUs (AMD EPYC, Intel Xeon)."]}